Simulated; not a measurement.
{"formula": "Sn2ClF3", "space_group": "P2_13", "property": "dielectric response", "method": {"name": "r²SCAN perturbation theory, at 0 K", "program": "dft", "known_error": "In our tests against measurements, in r²SCAN, electronic permittivities of main-group and closed-shell compounds were typically 4% too high (65 crystals), and static ones from 20 to 40 were 16% off (20, mostly measured at room temperature)."}, "notes": ["The indices and the reflectance, at normal incidence, hold well below the gap and above the vibrations, and the polarisability is by Clausius and Mossotti's relation.", "Tensors have x along a and y in the plane of a and b, and a Born tensor is that of the atom at its site's listed position, with a row for each direction of the field. An element's sites are numbered in the structure's order.", "The listed frequencies are harmonic, at Γ and transverse, with each degenerate set given once. Stability away from Γ wasn't calculated.", "The static permittivity is for a cell that keeps its shape, so it leaves out any part from a piezoelectric strain.", "The values leave out spin–orbit coupling.", "The remaining notes are on the crystal's structure and ground state.", "The gap of a halide in r²SCAN is typically 25 to 35% too narrow, by our tests."], "caution": "The crystal's structure or ground state is in some doubt; see the notes after the results.", "structure": {"cell": {"a": 7.828}, "sites": [["Sn", "4a", 0.0994, 0.0994, 0.0994], ["Sn", "4a", 0.4328, 0.4328, 0.4328], ["Cl", "4a", 0.7608, 0.7608, 0.7608], ["F", "12b", 0.1168, 0.1243, 0.3687]], "relaxed_in": "r²SCAN", "starting_structure": "a measured one from the Crystallography Open Database"}, "values": {"static_permittivity": 32.5, "electronic_permittivity": 3.76, "ionic_permittivity": 28.7, "refractive_index": 1.94, "principal_refractive_indices": [1.938, 1.938, 1.938], "birefringence": 0.0, "reflectance_below_the_gap": 0.102, "electronic_polarisability_Å3_per_formula_unit": 13.7, "static_permittivity_tensor": [[32.5, 0, 0], [0, 32.5, 0], [0, 0, 32.5]], "electronic_permittivity_tensor": [[3.76, 0, 0], [0, 3.76, 0], [0, 0, 3.76]], "born_charges_e": [{"site": "Sn1", "mean": 3.16, "tensor": [[3.16, -0.33, -0.33], [-0.33, 3.16, -0.33], [-0.33, -0.33, 3.16]]}, {"site": "Sn2", "mean": 3.29, "tensor": [[3.29, 0.01, -0.21], [-0.21, 3.29, 0.01], [0.01, -0.21, 3.29]]}, {"site": "Cl", "mean": -1.84, "tensor": [[-1.84, 0.25, 0.3], [0.3, -1.84, 0.25], [0.25, 0.3, -1.84]]}, {"site": "F", "mean": -1.54, "tensor": [[-1.2, 0.01, 0.54], [-0.19, -0.69, 0.36], [0.41, -0.07, -2.73]]}], "infrared_active_frequencies_cm-1": [45, 56, 70, 80, 101, 106, 120, 138, 149, 170, 220, 271, 277, 314, 347, 389, 429], "permittivity_that_each_adds": [5.34, 13.5, 0.73, 6.11, 0.26, 0.25, 0.03, 0.13, 0.16, 0.29, 0.18, 0.04, 0.06, 0.78, 0.44, 0.2, 0.21], "other_optical_frequencies_cm-1": [32, 62, 73, 86, 103, 105, 169, 209, 269, 296, 346, 427], "highest_polar_longitudinal_frequency_cm-1": 461}, "ground_state": {"method": "r²SCAN", "program": "dft", "energy_above_hull_meV_per_atom": 0, "magnetic_order": "none"}, "notes_on_the_results": {"notes": ["Of the 28.7 that the ions add to the mean permittivity, 13.5 comes from the vibration at 56 cm⁻¹ (kinetic energy 70% Sn and 20% Cl), 6.11 from that at 80 cm⁻¹ (54% Cl, 33% Sn and 13% F) and 5.34 from that at 45 cm⁻¹ (89% Sn). The polar vibrations' mean frequency, weighted by what each adds and taken over inverse squares, is 59 cm⁻¹.", "The lowest optical vibration's kinetic energy is 91% Sn, and the highest one's 93% F.", "The remaining notes are on the crystal's structure and ground state.", "The crystal's relaxation began in space group P2_12_12_1 with 24 atoms in the primitive cell, and ended within 0.03 Å of the higher symmetry of space group P2_13.", "Learned potentials relaxed some other structures of this formula and put them higher, and DFT didn't calculate them, so one may still be lower."]}, "run_times": {"this_property": ["r²SCAN DFPT Γ-point phonons, permittivity and Born charges with their ground state (24 atoms, 3×3×3 k-mesh, further k-points of its own for the field's response): 90 s on 16 vCPUs (AMD EPYC)."]}}